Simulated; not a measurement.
{"formula": "CaAu6Ga", "space_group": "P4/mmm", "property": "plasma frequency and Fermi velocity", "method": {"name": "r²SCAN", "program": "The DFT code and BoltzTraP2 26.3.1", "known_error": "In our tests on 28 metals, its plasma frequencies missed the measured ones by 13% in the median and were mostly too high, most of all in the magnets Fe and FeSn, at 1.7 and 2.6 times the measured."}, "notes": ["BoltzTraP2 interpolated the bands from 780 irreducible k-points. The sums over the Fermi surface are at 300 K, without spin–orbit coupling. The plasma frequency is Drude's, unscreened. All electrons are taken to have one mean free path λ, which isn't calculated. Correlations that make electrons heavier are left out."], "structure": {"cell": {"a": 3.967, "c": 10.293}, "sites": [["Ca", "1a", 0, 0, 0], ["Au", "2h", 0.5, 0.5, 0.1285], ["Au", "4i", 0, 0.5, 0.3278], ["Ga", "1b", 0, 0, 0.5]], "relaxed_in": "r²SCAN", "starting_structure": "a calculated one from the Alexandria database"}, "values": {"plasma_frequency_eV": 4.9, "rms_fermi_velocity_1e5_m_per_s": 7.51, "resistivity_times_mean_free_path_1e-16_ohm_m2": 17.5, "lowest_plasma_frequency_eV": 3.9, "highest_plasma_frequency_eV": 5.33, "resistivity_times_mean_free_path_along_best_axis_1e-16_ohm_m2": 15.6, "resistivity_times_mean_free_path_along_worst_axis_1e-16_ohm_m2": 23.1}, "ground_state": {"method": "r²SCAN", "program": "dft", "energy_above_hull_meV_per_atom": 61, "magnetic_order": "none"}, "notes_on_the_results": {"notes": ["The plasma frequency is 5.33 eV in the ab plane and 3.90 along c, with a root mean square of 4.90. On their own k-mesh, these sums have 0.33 states per eV and atom at the Fermi level.", "The resistivity times λ is 15.6 × 10⁻¹⁶ Ω m² in the ab plane and 23.1 along c, with a harmonic mean of 17.5."]}, "run_times": {"this_property": ["r²SCAN single point with band energies, 2 runs (8 atoms, 294 k-points): 22 s (bands at 56 k-points) and 24 s (bands at 140 k-points) on 4 vCPUs (Intel Xeon).", "r²SCAN single point with band energies, 5 runs (8 atoms, 294 k-points): from 7 s (bands at 315 k-points) to 25 s (bands at 780 k-points) on 16 vCPUs, summing to 70 s.", "BoltzTraP2, band interpolation and Boltzmann transport, 4 runs (8 atoms): from 11 s (8 bands, 315 irreducible k-points) to 20 s (8 bands, 780 irreducible k-points) on 4 vCPUs (AMD EPYC), summing to 57 s.", "Together these used 26 vCPU-minutes."]}}